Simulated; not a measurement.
{"formula": "BaCo4InO7", "space_group": "P1", "property": "magnetic ground state among collinear orders", "method": {"name": "r²SCAN+U (U = 2.3 eV on Co)", "program": "dft", "known_error": "On oxides and halides with a U in our tests, it told rightly whether a magnet has a net moment or is an antiferromagnet in 158 of 184, missed measured ordered moments by 0.3 μB on average, and gave an order to 10 of 11 that really have none. Its competing phases and elements may have used one too. Put on one zero, their energies agreed within 0.13 meV per atom in nine of ten, but about one magnetic run in fifty ended in another state."}, "notes": ["The moments are spins alone, and a site's is that within a sphere whose radius is about 0.4 of its atom's shortest bond.", "A label such as Co6 counts that element's sites, in the structure's order.", "In our tests on oxides, the gap in r²SCAN with a U missed measured ones by 0.5 eV on average, and was about as often too wide as too narrow.", "With a U, an order of the d orbitals can distort a crystal far more than it really does."], "caution": "Some of these results are doubtful; see the notes after them.", "values": {"magnetic_order": "ferrimagnetic", "kind_of_order_is_decided_in_this_method": false, "net_moment_μB_per_formula_unit": 0.0, "site_moments_μB": {"Co6": 2.43, "Co5": 2.44, "Co8": 2.75, "Co1": 2.37, "Co7": -2.38, "Co4": -2.76, "Co2": -2.38, "Co3": -2.42, "O11": 0.11, "O10": -0.1, "O14": 0.2, "O1": 0.11, "O8": -0.13, "O9": 0.14, "O5": -0.15, "O2": -0.12, "O12": -0.22, "O4": 0.15}, "list_of_orders": [{"order": "the ground state's order (spins opposed in all of the Co2–Co8 pairs at 2.98 Å, all of the Co7–Co8 pairs at 3.00 Å, all of the Co1–Co3 pairs at 3.04 Å, all of the Co2–Co5 pairs at 3.11 Å and none of the Co6–Co8 pairs at 3.12 Å)", "energy_meV_per_magnetic_atom": -82}, {"order": "spins opposed in all of the Co2–Co8 pairs at 2.98 Å, all of the Co7–Co8 pairs at 3.00 Å, none of the Co1–Co3 pairs at 3.04 Å, none of the Co2–Co5 pairs at 3.11 Å and none of the Co6–Co8 pairs at 3.12 Å", "energy_meV_per_magnetic_atom": -79}, {"order": "spins opposed in all of the Co2–Co8 pairs at 2.98 Å, all of the Co7–Co8 pairs at 3.00 Å, none of the Co1–Co3 pairs at 3.04 Å, all of the Co2–Co5 pairs at 3.11 Å and none of the Co6–Co8 pairs at 3.12 Å", "energy_meV_per_magnetic_atom": -77}, {"order": "parallel spins", "energy_meV_per_magnetic_atom": 0}]}, "structure": {"cell": {"a": 6.215, "b": 6.236, "c": 10.156, "alpha": 90.29, "beta": 90.16, "gamma": 119.88}, "sites": [["Ba", "1a", 0, 0, 0], ["Ba", "1a", 0.3281, 0.6735, 0.5052], ["Co", "1a", 0.0117, 0.498, 0.8145], ["Co", "1a", 0.3216, 0.1593, 0.3152], ["Co", "1a", 0.4831, 0.9994, 0.8149], ["Co", "1a", 0.5051, 0.5236, 0.8196], ["Co", "1a", 0.6574, 0.3375, 0.5647], ["Co", "1a", 0.6698, 0.3347, 0.0654], ["Co", "1a", 0.8175, 0.6835, 0.3151], ["Co", "1a", 0.8534, 0.1817, 0.3157], ["In", "1a", 0.3238, 0.6789, 0.1246], ["In", "1a", 0.9985, 0.9971, 0.6232], ["O", "1a", 0.0056, 0.4437, 0.0039], ["O", "1a", 0.1391, 0.8365, 0.2319], ["O", "1a", 0.154, 0.8232, 0.7419], ["O", "1a", 0.1833, 0.3711, 0.2665], ["O", "1a", 0.1983, 0.3478, 0.7405], ["O", "1a", 0.3219, 0.1103, 0.5026], ["O", "1a", 0.4469, 0.0005, 0.0033], ["O", "1a", 0.541, 0.5504, 0.0022], ["O", "1a", 0.6609, 0.8676, 0.2483], ["O", "1a", 0.664, 0.3473, 0.7592], ["O", "1a", 0.6709, 0.3354, 0.2595], ["O", "1a", 0.6879, 0.8545, 0.7612], ["O", "1a", 0.7731, 0.6719, 0.5034], ["O", "1a", 0.8685, 0.2032, 0.5024]], "relaxed_in": "r²SCAN+U (U = 2.3 eV on Co)", "starting_structure": "a calculated one from the Materials Project"}, "ground_state": {"method": "r²SCAN+U", "program": "dft", "energy_above_hull_meV_per_atom": 17}, "notes_on_the_results": {"notes": ["By their coarse meshes of k-points, the list's energies can be several meV off.", "The crystal's relaxation moved far from the starting structure.", "The crystal's relaxation began in space group P6_3mc with 26 atoms in the primitive cell, and didn't keep that symmetry.", "The magnetic order is undecided, since the lowest states are too close to rank with confidence. One of them has opposed spins and no net moment, and the values are for another. Its opposed Co moments are equal, as in an antiferromagnet, and it counts as ferrimagnetic only because no symmetry relates their sites. Spins are opposed in all of the Co2–Co8 pairs at 2.98 Å and in all of the Co1–Co4 pairs at 2.99 Å.", "This is the lowest state found from 84 collinear starts. The list's distances and energies, per Co, are from rougher runs with fewer k-points, on one structure close to the final one. With the two compared states relaxed and with the full k-points, this state lies 74 meV per Co below parallel spins. The gap depends on the order: in r²SCAN+U and on the same k-points, another state, with opposed spins and no net moment, has a gap that is 0.18 eV wider. The list leaves out further states, from −76 up.", "Parallel spins gain 19.0 meV per Co by a distortion that changes the crystal's symmetry, to which an opposed order led, and the comparison allows for that.", "The electrons with a U may settle in several states, and this is the lowest that a search found in this cell. The orbitals with a U have less symmetry than the starting structure, and the atoms were free to follow. A run that starts from free atoms' orbitals, with high parallel spins, ends instead in a metal. That lies 5 meV per atom above the lowest state that a search of the orbitals finds, with both on a starting guess that a learned potential had relaxed and DFT hadn't."]}}